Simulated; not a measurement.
{"series": "Light atoms in amorphous WSi₂", "what_changes": "the guest", "about": "These values are gathered from the members' own records, and the series may have further members that aren't given here. A pair of members is compared in the methods that have both. The methods disagree on it if two put it in opposite orders, each by more than any stated margin, and it's otherwise too close to tell if one is within that margin. Signs are counted likewise. A percentage is null where the mean size is within the margin. Agreement between methods doesn't show that they're right.", "quantities": [{"quantity": "the solution energy at a cell's lowest site, from the element's gas (or diamond, or α-boron), in eV", "methods_and_checks": ["Plane-wave PAW DFT in VASP 6.6.1, as means over periodic cells of 100 to 120 atoms that learned potentials quenched. The learned potential PET-MAD-S 1.6 mapped the guest's sites and hops. r²SCAN chose among them, and relaxed the lowest site and the highest saddle. PBEsol and RPBE are single points on those structures, scaled to their own volumes of the host, and may themselves prefer others. No value includes vibrations, and the search can miss a lower site or chain. Between the cells of one glass, the activation energy of diffusion has a standard deviation of about 15%. The solution energy's is 0.06 eV for H in alloys and 0.2 eV in nitrides and carbides (of a typical 0.4 eV), 0.2 to 0.3 eV for N, O and F (about 10%), 0.3 to 0.4 eV for B, C and Cl (35 to 50%), and 0.2, 0.45 and 0.7 eV for He, S and Ar (about 20%). Br's is 0.7 eV, as large as its typical value. A smaller difference between two hosts may be chance. This sort of case hasn't been checked against measurements. For H in metallic glasses, the same calculation mostly gave barriers that were too high, by 30 to 80%, and too low a D."], "members": [{"member": "H", "note": "Its record lists doubts.", "r²SCAN": 0.04, "PBEsol": -0.14, "RPBE": 0.16}, {"member": "He", "note": "Its record lists doubts.", "r²SCAN": 1.19, "PBEsol": 1.17, "RPBE": 1.31}, {"member": "B", "note": "Its record lists doubts.", "r²SCAN": -0.17, "PBEsol": -0.11, "RPBE": -0.11}, {"member": "C", "note": "Its record lists doubts.", "r²SCAN": 0.37, "PBEsol": 0.33, "RPBE": 0.34}, {"member": "N", "r²SCAN": -0.88, "PBEsol": -0.89, "RPBE": -0.31}, {"member": "O", "note": "Its record lists doubts.", "r²SCAN": -3.05, "PBEsol": -2.86, "RPBE": -2.4}, {"member": "F", "note": "Its record lists doubts.", "r²SCAN": -2.84, "PBEsol": -2.52, "RPBE": -2.29}, {"member": "S", "note": "Its record lists doubts.", "PBEsol": -1.07, "RPBE": -0.43}, {"member": "Cl", "note": "Its record lists doubts.", "PBEsol": 0.56, "RPBE": 1.1}, {"member": "Ar", "note": "Its record lists doubts.", "r²SCAN": 4.3, "PBEsol": 4.21, "RPBE": 4.59}, {"member": "Br", "note": "The mean activation energies are over only 1 of the 3 cells. Its record lists doubts.", "PBEsol": 1.12, "RPBE": 1.76}]}, {"quantity": "the activation energy of permeation: the highest saddle on the lowest endless chain, from the element's gas (or diamond, or α-boron), in eV", "methods_and_checks": ["Plane-wave PAW DFT in VASP 6.6.1, as means over periodic cells of 100 to 120 atoms that learned potentials quenched. The learned potential PET-MAD-S 1.6 mapped the guest's sites and hops. r²SCAN chose among them, and relaxed the lowest site and the highest saddle. PBEsol and RPBE are single points on those structures, scaled to their own volumes of the host, and may themselves prefer others. No value includes vibrations, and the search can miss a lower site or chain. Between the cells of one glass, the activation energy of diffusion has a standard deviation of about 15%. The solution energy's is 0.06 eV for H in alloys and 0.2 eV in nitrides and carbides (of a typical 0.4 eV), 0.2 to 0.3 eV for N, O and F (about 10%), 0.3 to 0.4 eV for B, C and Cl (35 to 50%), and 0.2, 0.45 and 0.7 eV for He, S and Ar (about 20%). Br's is 0.7 eV, as large as its typical value. A smaller difference between two hosts may be chance. This sort of case hasn't been checked against measurements. For H in metallic glasses, the same calculation mostly gave barriers that were too high, by 30 to 80%, and too low a D."], "members": [{"member": "H", "note": "Its record lists doubts.", "r²SCAN": 1.09, "PBEsol": 0.83, "RPBE": 1.13}, {"member": "He", "note": "Its record lists doubts.", "r²SCAN": 3.77, "PBEsol": 3.6, "RPBE": 3.78}, {"member": "B", "note": "Its record lists doubts.", "r²SCAN": 1.85, "PBEsol": 1.76, "RPBE": 1.7}, {"member": "C", "note": "Its record lists doubts.", "r²SCAN": 2.49, "PBEsol": 2.41, "RPBE": 2.3}, {"member": "N", "r²SCAN": 1.34, "PBEsol": 1.04, "RPBE": 1.62}, {"member": "O", "note": "Its record lists doubts.", "r²SCAN": -0.46, "PBEsol": -0.58, "RPBE": -0.1}, {"member": "F", "note": "Its record lists doubts.", "PBEsol": -0.19, "RPBE": 0.06}, {"member": "S", "note": "Its record lists doubts.", "r²SCAN": 2.62, "PBEsol": 2.15, "RPBE": 2.66}, {"member": "Ar", "note": "Its record lists doubts.", "r²SCAN": 9.09, "PBEsol": 8.78, "RPBE": 8.97}, {"member": "Br", "note": "The mean activation energies are over only 1 of the 3 cells. Its record lists doubts.", "r²SCAN": 5.03, "PBEsol": 4.93, "RPBE": 5.21}]}, {"quantity": "the activation energy of diffusion: the highest saddle on the lowest endless chain, over the lowest site, in eV", "methods_and_checks": ["Plane-wave PAW DFT in VASP 6.6.1, as means over periodic cells of 100 to 120 atoms that learned potentials quenched. The learned potential PET-MAD-S 1.6 mapped the guest's sites and hops. r²SCAN chose among them, and relaxed the lowest site and the highest saddle. PBEsol and RPBE are single points on those structures, scaled to their own volumes of the host, and may themselves prefer others. No value includes vibrations, and the search can miss a lower site or chain. Between the cells of one glass, the activation energy of diffusion has a standard deviation of about 15%. The solution energy's is 0.06 eV for H in alloys and 0.2 eV in nitrides and carbides (of a typical 0.4 eV), 0.2 to 0.3 eV for N, O and F (about 10%), 0.3 to 0.4 eV for B, C and Cl (35 to 50%), and 0.2, 0.45 and 0.7 eV for He, S and Ar (about 20%). Br's is 0.7 eV, as large as its typical value. A smaller difference between two hosts may be chance. This sort of case hasn't been checked against measurements. For H in metallic glasses, the same calculation mostly gave barriers that were too high, by 30 to 80%, and too low a D."], "members": [{"member": "H", "note": "Its record lists doubts.", "r²SCAN": 1.05, "PBEsol": 0.97, "RPBE": 0.98}, {"member": "He", "note": "Its record lists doubts.", "r²SCAN": 2.58, "PBEsol": 2.43, "RPBE": 2.47}, {"member": "B", "note": "Its record lists doubts.", "r²SCAN": 2.02, "PBEsol": 1.88, "RPBE": 1.81}, {"member": "C", "note": "Its record lists doubts.", "r²SCAN": 2.12, "PBEsol": 2.08, "RPBE": 1.96}, {"member": "N", "r²SCAN": 2.23, "PBEsol": 1.93, "RPBE": 1.93}, {"member": "O", "note": "Its record lists doubts.", "r²SCAN": 2.59, "PBEsol": 2.29, "RPBE": 2.3}, {"member": "F", "note": "Its record lists doubts.", "r²SCAN": 2.52, "PBEsol": 2.34, "RPBE": 2.35}, {"member": "S", "note": "Its record lists doubts.", "r²SCAN": 3.34, "PBEsol": 3.22, "RPBE": 3.09}, {"member": "Ar", "note": "Its record lists doubts.", "r²SCAN": 4.79, "PBEsol": 4.56, "RPBE": 4.38}, {"member": "Br", "note": "The mean activation energies are over only 1 of the 3 cells. Its record lists doubts.", "r²SCAN": 3.77, "PBEsol": 3.91, "RPBE": 3.64}], "agreement": {"margin": 0.05, "all methods": {"on_each_member's_sign": {"agree": 10, "disagree": 0}, "on_each_pair's_order": {"agree": 41, "disagree": 1, "too_close_to_tell": 3}}, "PBEsol against r²SCAN": {"on_each_member's_sign": {"agree": 10, "disagree": 0}, "on_each_pair's_order": {"agree": 41, "disagree": 1, "too_close_to_tell": 3}, "mean_difference": -0.14, "mean_absolute_difference_as_percent_of_the_mean_size": 6.2, "mean_absolute_difference_in_changes_between_members_as_percent_of_their_mean_size": 12.6}, "RPBE against r²SCAN": {"on_each_member's_sign": {"agree": 10, "disagree": 0}, "on_each_pair's_order": {"agree": 42, "disagree": 0, "too_close_to_tell": 3}, "mean_difference": -0.21, "mean_absolute_difference_as_percent_of_the_mean_size": 7.8, "mean_absolute_difference_in_changes_between_members_as_percent_of_their_mean_size": 10.3}}}]}